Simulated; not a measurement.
{"formula": "Cs3KZn2Cl8", "space_group": "P-3m1", "property": "spin–orbit splittings at the band edges", "method": {"name": "r²SCAN with spin–orbit coupling", "program": "dft", "known_error": "In our tests on 11 semiconductors with no atom heavier than tellurium, r²SCAN's split-off energies were typically 5% under the measured ones (in Carrier and Wei, arXiv:cond-mat/0403409), while its gaps are usually too narrow, and its spin splittings have had only one test against measurement (Sakano et al., arXiv:1205.3005)."}, "notes": ["The bands, and so the gap, were made self-consistent with spin–orbit coupling, with no atom moved.", "The crystal has an inversion, which with time reversal keeps every level twofold, so no band's spins are split.", "The remaining notes are on the crystal's structure and ground state.", "The gap of a halide in r²SCAN+rVV10 is typically 25 to 35% too narrow, by our tests."], "structure": {"cell": {"a": 7.4, "c": 9.597}, "sites": [["Cs", "1a", 0, 0, 0], ["Cs", "2d", "1/3", "2/3", 0.3731], ["K", "1b", 0, 0, 0.5], ["Zn", "2d", "1/3", "2/3", 0.8012], ["Cl", "2d", "1/3", "2/3", 0.0301], ["Cl", "6i", 0.1725, 0.8275, 0.7004]], "relaxed_in": "r²SCAN+rVV10", "starting_structure": "a calculated one from the Alexandria database"}, "values": {"r²SCAN_gap_without_the_coupling_eV": 5.42, "r²SCAN_gap_with_the_coupling_eV": 5.38, "valence_top_at": "Γ", "conduction_bottom_at": "Γ", "valence_spin_splitting_meV": 0, "valence_spin_splitting_coefficient_α_eV_Å": 0, "conduction_spin_splitting_meV": 0, "conduction_spin_splitting_coefficient_α_eV_Å": 0}, "ground_state": {"method": "r²SCAN+rVV10", "program": "dft", "energy_above_hull_meV_per_atom": 33, "magnetic_order": "none"}, "notes_on_the_results": {"notes": ["Without the coupling, neither edge is a threefold level that lies clear of the other bands, so no split-off energy is given."]}, "run_times": {"this_property": ["r²SCAN single point, 2 runs (14 atoms): 14 s (18 k-points) and 23 s (100 k-points) on 4 vCPUs (Intel Xeon).", "r²SCAN single point with band energies, 2 runs (14 atoms, 18 k-points): 14 s (bands at 3 k-points) and 28 s (bands at 24 k-points) on 4 vCPUs (Intel Xeon).", "r²SCAN+SOC single point with band energies (14 atoms, 18 k-points, with a search for the band edges over many further k-points): 13 s on 16 vCPUs (Intel Xeon).", "Together these used 8.7 vCPU-minutes."]}}